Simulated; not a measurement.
{"formula": "RbC4N5", "space_group": "P2_1/c", "property": "doping limits", "method": {"name": "r²SCAN supercells of the charged native defects, at one k-point, corrected for their size, and set against HSE06's band edges", "program": "VASP 6.6.1, with our DFT code for the band edges and the permittivity, and pydefect 0.10.1 for the correction", "known_error": "Where two crystals' limits differed by 0.75 eV or more, the one with the lower value had reached the higher measured carrier density in 26 of 26 p-type pairs, mostly against three oxides, and 36 of 47 n-type ones, and in wide gaps the limits can be too hopeful by 0.7 eV or more."}, "notes": ["A limit is the Fermi level at which the first of these native defects costs nothing, and says nothing of whether a dopant dissolves or is shallow.", "The remaining notes are on the crystal's structure and ground state.", "The gap in r²SCAN is typically 20 to 30% too narrow, by our tests."], "caution": "Some of these results are doubtful; see the notes after them.", "values": {"host_band_gap_eV": 4.99, "p_type_limit_above_valence_band_eV": null, "n_type_limit_below_conduction_band_eV": null, "growth_for_these_limits": "the only one that competing phases leave"}, "structure": {"cell": {"a": 9.424, "b": 10.64, "c": 7.069, "beta": 102.88}, "sites": [["Rb", "4e", 0.1806, 0.1486, 0.4316], ["C", "4e", 0.1922, 0.5445, 0.4852], ["C", "4e", 0.1938, 0.6764, 0.4755], ["C", "4e", 0.3075, 0.7396, 0.0478], ["C", "4e", 0.4516, 0.7367, 0.6467], ["N", "4e", 0.0765, 0.7458, 0.3923], ["N", "4e", 0.1169, 0.6346, 0.9139], ["N", "4e", 0.192, 0.064, 0.9955], ["N", "4e", 0.2548, 0.6224, 0.0066], ["N", "4e", 0.4297, 0.2182, 0.7711]], "relaxed_in": "r²SCAN", "starting_structure": "a measured one from the Crystallography Open Database"}, "ground_state": {"method": "r²SCAN", "program": "our DFT code", "energy_above_hull_meV_per_atom": 294, "magnetic_order": "none"}, "notes_on_the_results": {"notes": ["The limits are from vacancies of Rb, C and N; the vacancy of a whole C₄N₅ group; interstitial Rb, C and N; the antisites Rb on C, Rb on N, C on Rb, C on N, N on Rb and N on C. Of the sites of C and N, only three each were calculated. Net charges are in brackets, with any spin. The elements' usual charges are no guide here, so each is taken with its electrons paired at growing charges of both signs, up to one that is too great for it, and beyond 4 only as far as its ions' full charges lead. One that involves only Rb keeps its usual charge, though. Unpaired electrons are tried where one of those states has a level for them. A listed state needn't be the defect's stable one anywhere in the gap, and at a high charge may include carriers that the host traps beside it. A defect that rebuilds its bonds in a way that wasn't calculated may cost less, which would make a limit too hopeful. No group was calculated as an interstitial. The supercell has 80 atoms, and its images lie 10.4 Å apart. There, at one mean-value k-point, away from Γ, VASP relaxed 194 defect structures with PBEsol, and then, with r²SCAN, each defect's best at each charge that it held. A relaxation stops, often at its first step in the second functional, once it is predicted to gain under 4 meV more in the first or 8 meV in the second, and that gain is counted. One that runs out of steps may have up to 50 meV left. The size correction (after Kumagai and Oba) uses a static permittivity of 3.8 to 4.1 by axis.", "Aligned by the mean electrostatic potential, HSE06's valence-band top lies 0.39 eV below r²SCAN's, and its conduction-band bottom 0.43 eV above r²SCAN's, whose gap is 4.17 eV with the supercell's settings. The chemical potentials are bounded by the crystal's competing phases, calculated in our DFT code with r²SCAN at 0 K, and by N₂ at 1000 K and 1 bar, with free energies from CODATA and the NIST-JANAF tables. Any lower form of its own formula is ignored. These energies put the crystal 290 meV per atom above its competing phases of other formulas, so it is taken as level with them, which narrows the chemical potentials' range or fixes them. No growth is in equilibrium with so unstable a crystal. Its own atoms' chemical potentials are on average 0.29 eV higher than those that are used, and one element's may be many times that, which could shift a limit either way. By that average the C₄N₅ vacancy, which sets the p-type limit, would cost 2.6 eV more. So that limit doesn't count as a value, by any hybrid's band edges.", "p-type limit, only for information: 6.16 eV, counted from the valence-band top into the gap. With the Fermi level there, the C₄N₅ vacancy (+) costs nothing. This is with chemical potentials, counted from the elements at 0 K, of −1.50 eV for Rb, 0.00 eV for C and 0.00 eV for N, in equilibrium with elemental C and solid RbC₂N₃ from the Materials Project. By these energies the crystal can't form from N₂ at 1000 K and 1 bar (−1.03 eV for N).", "In that growth, with the Fermi level at the valence-band top, the formation energies, in the order in which the donors would pin it, are −6.16 eV for the C₄N₅ vacancy (+), −3.05 eV for interstitial Rb (+), −0.46 eV for N on C (+), 0.80 eV for the C vacancy (+, spin 1/2), 1.81 eV for the C vacancy (2+), 0.91 eV for C on N (+), 2.83 eV for interstitial N (2+, spin 1/2), 1.48 eV for the N vacancy (+), 1.83 eV for interstitial C (+, spin 1/2), 1.93 eV for interstitial N (+) and 4.62 eV for C on Rb (+). Where a defect costs more at a greater charge, by these energies it never takes that charge with the Fermi level in the gap. For a lower form of the C vacancy (2+), the N vacancy (3+), interstitial C (2+), interstitial C (4+), a lower form of interstitial N (+), Rb on C (+), Rb on C (3+), Rb on N (2+), a lower form of C on Rb (+), C on Rb (3+), a lower form of C on N (+), C on N (3+) and N on Rb (2+) there is only a rough estimate from PBEsol, by which each would pin the Fermi level later. Around the C₄N₅ vacancy (+), its 5 nearest N (at first 3.44 to 4.00 Å away) move about 0.1 Å inwards, and its 5 nearest C (at first 3.49 to 3.97 Å away) move about 0.1 Å inwards, counted from where the group's middle was.", "n-type limit: not settled, since the atoms didn't settle around one form of interstitial N (−), which might pin first. The structures that did settle put it at −0.40 eV or more, counted from the conduction-band bottom into the gap. Only with the Fermi level at that value would C on N (−) cost nothing. This is in the same growth.", "In that growth, with the Fermi level at the conduction-band bottom, the formation energies, in the order in which the acceptors would pin it, are 0.40 eV for C on N (−), 0.42 eV for the Rb vacancy (−), 0.81 eV for the C vacancy (−, spin 1/2), 1.69 eV for the C vacancy (2−), 1.30 eV for Rb on C (−), 1.36 eV for N on C (−), 1.38 eV for interstitial N (−), 1.43 eV for the N vacancy (−), 3.63 eV for N on Rb (2−), 3.89 eV for Rb on N (2−), 6.30 eV for C on Rb (3−), 4.48 eV for interstitial C (2−), 4.49 eV for C on Rb (2−, spin 1/2), 3.31 eV for interstitial C (−, spin 1/2), 3.85 eV for N on Rb (−, spin 1/2) and 4.31 eV for C on Rb (−). Where a defect costs more at a greater charge, by these energies it never takes that charge with the Fermi level in the gap. C on N (−) has 2 N at 1.38 Å, where N had 2 N at 1.33 Å.", "HSE06 often falls short in a gap this wide. DD-RSH-CAM, a hybrid whose exact exchange follows the crystal's screening in r²SCAN, puts the band edges 7.2 eV apart, by our DFT code and without spin–orbit coupling. With its edges in place of HSE06's, the same defects would give a p-type limit of 7.32 eV. That can't be trusted across so large a difference, but the limits from HSE06 are probably too hopeful.", "The C vacancy (4+), the C₄N₅ vacancy (3+), the C₄N₅ vacancy (2+), interstitial N (3+), Rb on N (4+), C on N (5+), C on N (2+), N on Rb (4+), N on C (3+) and N on C (2+) are left out, since each doesn't hold that charge here, and takes electrons from the valence band or from distant atoms. The C vacancy (4−), the C vacancy (3−), the N vacancy (3−), the N vacancy (2−), the C₄N₅ vacancy (−), interstitial C (4−), interstitial C (3−), interstitial N (3−), interstitial N (2−), Rb on C (3−), Rb on C (2−), Rb on N (4−), Rb on N (−), Rb on N (3−), C on N (3−), C on N (2−), N on Rb (4−), N on Rb (3−), N on C (3−) and N on C (2−) are left out, since each doesn't hold that charge here, and gives electrons to the conduction band or to distant atoms. Whether a defect holds a charge was tested only in PBEsol or r²SCAN, so a state that is left out might be held with the Fermi level between r²SCAN's band edge and HSE06's. One of the runs for each of the C vacancy (2+), interstitial C (2+), interstitial C (4+), interstitial N (3+), Rb on C (3+), C on Rb (3+), C on N (5+), N on Rb (2+), N on Rb (4+), interstitial C (2−) and N on Rb (4−) gave no usable energy, so a cheaper form may have been missed. A hole or an electron in a wide orbital that is made of a band's own states is taken to move with that band's edge from r²SCAN to HSE06. The formation energies above include that change, which is 0.39 eV for interstitial N (2+, spin 1/2), 0.86 eV for interstitial C (2−), 0.86 eV for Rb on N (2−) and 0.86 eV for C on Rb (3−)."]}, "run_times": {"this_property": ["Our DFT code, r²SCAN single point (40 atoms, 20 k-points): 16 s on 4 vCPUs (Intel Xeon 6975P-C).", "Our DFT code, HSE06 single point with band energies (40 atoms, 12 k-points, bands at 1 k-point): 2.2 min on 32 vCPUs (AMD EPYC).", "Our DFT code, r²SCAN single point with band energies (40 atoms, 36 k-points, bands at 4 k-points): 7 s on 16 vCPUs (AMD EPYC).", "Our DFT code, r²SCAN DFPT Γ-point phonons, permittivity and Born charges with their ground state (40 atoms, 20 k-points, further k-points of its own for the field's response): 2.6 min on 16 vCPUs (AMD EPYC).", "pydefect, finite-size charge corrections, 206 runs: 2 to 3 s each on 4 vCPUs, summing to 7.7 min.", "Our DFT code, r²SCAN DFPT permittivity and Born charges with their ground state (40 atoms, 20 k-points, further k-points of its own for the field's response): 58 s on 16 vCPUs (Intel Xeon).", "Our DFT code, RPA@r²SCAN dielectric matrix at one q-point with its ground state (40 atoms, 2 k-points, 2,883 empty bands, 100 eV screening cutoff): 6.7 min on 16 vCPUs (Intel Xeon).", "Our DFT code, DD-RSH-CAM single point (40 atoms, 12 k-points): 2.5 min on 32 vCPUs (Intel Xeon).", "Our DFT code, DD-RSH-CAM's screened stand-in single point with band energies (40 atoms, 12 k-points, bands at 1 k-point): 3.2 min on 32 vCPUs (Intel Xeon).", "Its runs, timed or not, include those on the perfect crystal, and any on an element, but not those behind its hull of competing phases."]}}